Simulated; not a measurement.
{"formula": "Ca2OTe", "space_group": "P4/nmm", "property": "large polarons", "method": {"name": "r²SCAN, by Fröhlich's model and Feynman's solution of it, from the band masses, the Born charges and the vibrations at Γ", "program": "dft", "known_error": "In our tests on six simple semiconductors and halides, the electrons' coupling lay within 20% of the value that follows from measurements in five (listed by Devreese, arXiv:cond-mat/0004497) and was half of it in CuCl (whose measured phonon we took from memory), and holes, edges of d or f bands and compounds of Pb, Bi or Po weren't tested."}, "notes": ["Spin–orbit coupling is left out. Where an edge is made of the levels of Te, other than s levels, it can change that carrier's mass severalfold, and the other values change with the mass.", "Masses are in electron masses, at the polar phonons' energy from each band edge, and α is the Fröhlich coupling. The model leaves out short-range forces, which can trap a carrier whatever its α.", "Here k is in the reciprocal vectors of the cell that is given.", "The remaining notes are on the crystal's structure and ground state.", "The gap in r²SCAN is typically 20 to 30% too narrow, by our tests.", "With spin–orbit coupling a gap in r²SCAN is usually too narrow, so it needn't be nearer the real one than the gap without."], "structure": {"origin_choice": 2, "cell": {"a": 4.505, "c": 9.035}, "sites": [["Ca", "2a", 0.75, 0.25, 0], ["Ca", "2c", 0.25, 0.25, 0.3246], ["O", "2c", 0.25, 0.25, 0.0776], ["Te", "2c", 0.25, 0.25, 0.6859]], "relaxed_in": "r²SCAN", "starting_structure": "a guess, made by putting other elements into another crystal's structure, and relaxing or resizing it with learned potentials"}, "values": {"electron_frohlich_coupling": 1.5, "electron_polaron_binding_meV": 59, "electron_polaron_mass_m_e": 0.5, "hole_frohlich_coupling": 2.64, "hole_polaron_binding_meV": 107, "hole_polaron_mass_m_e": 1.9, "mean_longitudinal_polar_phonon_meV": 39}, "ground_state": {"method": "r²SCAN", "program": "dft", "energy_above_hull_meV_per_atom": 26, "magnetic_order": "none"}, "notes_on_the_results": {"notes": ["ε∞ is 5.12 and ε₀ is 13.3, and 1/ε∞ − 1/ε₀, as a mean over directions, is 0.120. The longitudinal polar modes that screen most lie between 16 and 62 meV. One mean stands for them only roughly.", "Electrons, at Γ: the conductivity mass is 0.36, and α uses ⟨√m⟩² = 0.40. Summed over the polar modes, α is 1.50, and with a mean phonon of 39 meV the length √(ħ/2mω) is 15.7 Å. The polaron is bound by 58.9 meV, and its mass is 0.50. With the band's anisotropy, the coupling adds to the polaron's mass, to first order, as α = 1.68 would in a round band. By direction and band, the masses run from about 0.26 to 1.3 or more, so one mass stands for them only roughly.", "Holes, at a point near k = (0.05, 0.03, 0): the conductivity mass is 0.78, and α uses ⟨√m⟩² = 1.4. Summed over the polar modes, α is 2.64, and with a mean phonon of 39 meV the length √(ħ/2mω) is 8.5 Å. The polaron is bound by 107 meV, and its mass is 1.9. With the band's anisotropy, the coupling adds to the polaron's mass, to first order, as α = 4.36 would in a round band. By direction and band, the masses run from about 0.28 to 4.9 or more, so one mass stands for them only roughly. Another valley at Z, 0.09 eV further from the gap, is left out.", "Each band within 0.12 eV of an edge is calculated out to 0.4 Å⁻¹ from it, and interpolated smoothly between the calculated directions. The conductivity mass is from the carriers' mean squared speed in those bands, by Boltzmann's weights. Their kT is set to two fifths of the phonons' energy, so that a parabolic band's current would be carried at that energy.", "For the coupling and the range of masses, a band is taken as a parabola in each direction, which understates α and the polaron's mass where it flattens further out. Where it doesn't reach the phonons' energy, the parabola is fitted where it comes nearest to that, and is rough. In the coupling, a split-off band counts by its Boltzmann factor at 300 K, or is left out if it's over 0.04 eV away and flat in some direction. A polaron's mass is the conductivity mass times the factor that Feynman's whole solution gives for the ellipsoid that best fits its band."]}, "run_times": {"this_property": ["r²SCAN DFPT Γ-point phonons, permittivity and Born charges with their ground state (8 atoms, 72 k-points, 200-point k-mesh for the density and further k-points of its own for the field's response): 24 s on 16 vCPUs (AMD EPYC).", "r²SCAN single point with band energies, 5 runs (8 atoms, 75 k-points): from 5 s (bands at 3 k-points) to 11 s (bands at 49 k-points) on 4 vCPUs, summing to 34 s.", "r²SCAN single point with band energies (8 atoms, 75 k-points, bands at 197 k-points): 5 s on 16 vCPUs (AMD EPYC).", "r²SCAN single point with band energies (8 atoms, 75 k-points, bands at 197 k-points): 21 s on 4 vCPUs (Intel Xeon).", "Together these used 11 vCPU-minutes."]}}